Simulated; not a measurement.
{"formula": "Y2CoGe3", "space_group": "Cm", "property": "orbital make-up of the electronic states", "method": {"name": "r²SCAN, with Löwdin's projections of the states", "program": "our DFT code", "known_error": "In our tests on 61 crystals, our DFT code and VASP agreed within 0.05 eV on a centre and 1 point on a share nine times in ten, but another choice of orbitals often changes a share by 10 to 60% of itself, and typically moves a centre by 0.1 eV, or by 0.3 for an early metal's d and 0.7 for a metal's p."}, "notes": ["Our DFT code projects the states on free atoms' orbitals, made orthogonal by Löwdin's method, and our own script averages over energy, so counts and shares are approximate.", "A shell's centre is the mean energy of the middle 80% of its filled states, over all its element's atoms, and its marks are the means around their 10% and 90% points. Its count includes its share of the bonds, so a formally empty shell has one too.", "Energies are from the Fermi level, and states are counted down to −12 eV, or −17 for Y 4d, Ge 4s and Ge 4p. A shell may have gaps between its marks, so its centre is a mean and needn't be a level. Weight in a distant band can pull a mark far out, and the centre too.", "Densities of states are of both spins, and are converged to about 5%, except beside narrow peaks and in dips. Those at the Fermi level are averaged over about 0.1 eV, so beside a steep edge they take in its tail.", "The rest of the states lies in shells that aren't named, such as most elements' outer s, or in no orbital, as between the atoms. Most metals' empty p shells aren't projected on, so their neighbours' counts and shares take in part of that weight.", "The d shell of Y is wide enough to take in part of the neighbours' states, so its weight in the filled states and at the Fermi level can be too high.", "The remaining notes are on the crystal's structure and ground state.", "r²SCAN puts the magnetic metals Cr, Fe and Co too low in energy beside many of their compounds, so one that has been made can seem unstable, most of all where that element is among its competing phases."], "values": {"filled_shells": {"Y 4d": {"electrons_per_atom": 2.2, "centre_eV": -2.54, "lower_mark_eV": -8.1, "upper_mark_eV": -0.3}, "Co 3d": {"electrons_per_atom": 8.0, "centre_eV": -1.62, "lower_mark_eV": -3.1, "upper_mark_eV": -0.6}, "Ge 4s": {"electrons_per_atom": 1.4, "centre_eV": -8.78, "lower_mark_eV": -11.0, "upper_mark_eV": -4.5}, "Ge 4p": {"electrons_per_atom": 2.8, "centre_eV": -3.06, "lower_mark_eV": -6.4, "upper_mark_eV": -0.9}}, "states_at_the_fermi_level_per_eV_per_atom": 0.49, "mean_states_per_eV_per_atom_in_ranges_from_the_fermi_level": {"−1.5 to 0 eV": 0.82, "−0.3 to 0 eV": 0.6, "0 to 0.3 eV": 0.46, "0 to 1.5 eV": 0.5}, "shares_at_the_fermi_level_percent": {"Y 4d": 39, "Co 3d": 28, "Ge 4p": 25, "Ge 4s": 4, "the rest": 5}, "states_at_the_fermi_level_per_eV_per_atom_of_its_element": {"Y 4d": 0.57, "Co 3d": 0.81, "Ge 4s": 0.035, "Ge 4p": 0.24}}, "structure": {"cell": {"a": 10.499, "b": 4.152, "c": 6.96, "beta": 130.83}, "sites": [["Y", "2a", 0, 0, 0], ["Y", "2a", 0.1125, 0, 0.5861], ["Co", "2a", 0.3804, 0, 0.542], ["Ge", "2a", 0.3646, 0, 0.1815], ["Ge", "2a", 0.6591, 0, 0.9161], ["Ge", "2a", 0.7565, 0, 0.4312]], "relaxed_in": "r²SCAN", "starting_structure": "a calculated one from the Alexandria database"}, "ground_state": {"method": "r²SCAN", "program": "our DFT code", "energy_above_hull_meV_per_atom": 120, "magnetic_order": "none"}, "notes_on_the_results": {"notes": ["Within 1.5 eV of the Fermi level the density of states, per eV and atom and averaged over about 0.1 eV, is highest (1.18) at −1.30 eV. It stays above half of that from −2.03 to −0.53 eV, which reaches beyond those 1.5 eV. Within 1.5 eV of the Fermi level it is lowest (0.23) at +1.00 eV."]}, "run_times": {"this_property": ["Our DFT code, r²SCAN single point with density of states (6 atoms, 10×10×10 k-mesh, 18×18×18 k-mesh for the density of states): 44 s on 16 vCPUs (AMD EPYC)."]}}